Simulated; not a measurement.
{"formula": "ZnGeO3", "space_group": "R-3", "property": "surface energy and band edges", "of": {"face": "(1 0 -1 1)", "termination": "O, with Ge at 0.45 Å beneath it as cut"}, "method": {"name": "r²SCAN on a slab, with HSE06 for the band edges that are marked so", "program": "dft", "known_error": "In our tests on ten faces, ionisation energies were on average 0.4 eV off in HSE06 and 0.8 in r²SCAN, and up to 1.1 and 1.7 too low (MgO), and seven faces' affinities 0.3 and 0.4 eV off on average, and up to 0.9 and 1.2; the surface energy is untested."}, "notes": ["The band edges are the crystal's own, and leave out the face's states in the gap.", "The cut breaks 16.7 Ge–O (1.87 to 1.93 Å) and 8.3 Zn–O (2.30 Å) bonds per nm², for the two new faces together.", "The slab is bare and stoichiometric. A learned potential (PET-OMat) chose its cut and starting positions, from which r²SCAN relaxed it, with its middle held. A reconstruction may have been missed.", "The remaining notes are on the crystal's structure and ground state.", "The gap in r²SCAN is typically 20 to 30% too narrow, by our tests."], "caution": "The crystal's structure or ground state is in some doubt; see the notes after the results.", "values": {"surface_energy_J_per_m2": 1.36, "ionisation_energy_eV": 8.28, "electron_affinity_eV": 5.09, "ionisation_energy_hse06_eV": 9.17, "electron_affinity_hse06_eV": 4.75, "gap_at_face_eV": 2.83, "filled_surface_states_above_valence_top_eV": 0.25, "empty_surface_states_below_conduction_bottom_eV": 0.11, "tensile_surface_stress_averaged_over_directions_N_per_m": 1.1, "outer_atoms_move_out_from_slab_middle_A": {"O": 0.19}}, "structure": {"cell": {"a": 4.966, "c": 13.853}, "sites": [["Zn", "6c", 0, 0, 0.1326], ["Ge", "6c", 0, 0, 0.3437], ["O", "18f", 0.015, 0.3766, 0.9237]], "relaxed_in": "r²SCAN", "starting_structure": "a calculated one from the Materials Project", "slab": {"atoms": 50, "thickness_A": 20.5, "surface_cell": {"a": 4.97, "b": 5.44, "gamma": 117.2}}}, "ground_state": {"method": "r²SCAN", "program": "dft", "energy_above_hull_meV_per_atom": 16, "magnetic_order": "none"}, "notes_on_the_results": {"notes": ["The remaining notes are on the crystal's structure and ground state.", "Learned potentials relaxed some other structures of this formula and put them higher, and DFT didn't calculate them, so one may still be lower."]}, "run_times": {"this_property": ["The learned potential PET-OMat, first guess at the structure, which DFT may not use (10 atoms): 13 s on 4 vCPUs (Intel Xeon).", "The learned potential PET-OMat, screening and relaxations of candidate slabs, 3 runs (at most 128 atoms): from 57 s (1 face) to 4.6 min (14 faces) on 16 vCPUs (AMD EPYC), summing to 6.6 min.", "r²SCAN relaxation in a fixed cell, 6 runs (cell with vacuum): from 24 s (50 atoms, 16 k-points, 4 steps) to 4.8 min (60 atoms, 12 k-points, 8 steps) on 16 vCPUs, summing to 9.9 min.", "r²SCAN single point, 7 runs: from 10 s (10 atoms, 120 k-points) to 33 s (40 atoms, 6 k-points, cell with vacuum) on 4 vCPUs (Intel Xeon), summing to 2.1 min.", "r²SCAN single point, 5 runs (cell with vacuum): from 12 s (30 atoms, 20 k-points) to 28 s (60 atoms, 15 k-points) on 16 vCPUs, summing to 1.7 min.", "r²SCAN single point with band energies, 3 runs (cell with vacuum): from 14 s (50 atoms, 25 k-points, bands at 14 k-points) to 1.8 min (60 atoms, 15 k-points, bands at 29 k-points) on 16 vCPUs (AMD EPYC), summing to 3.0 min.", "r²SCAN single point with band energies, 2 runs (10 atoms, bands at 1 k-point): 5 s (4×4×4 k-mesh) and 5 s (81 k-points) on 4 vCPUs (Intel Xeon).", "HSE06 single point with band energies (10 atoms, 4×4×4 k-mesh, bands at 1 k-point): 17 s on 16 vCPUs (Intel Xeon).", "HSE06 single point, 3 runs (cell with vacuum): from 85 s (30 atoms, 9 k-points) to 5.0 min (40 atoms, 6 k-points) on 16 vCPUs, summing to 8.1 min.", "Together these used 8.0 vCPU-hours.", "These runs were for 3 cuts of its faces together."]}}